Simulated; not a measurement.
{"material": "amorphous SiO₂/largely crystalline HfO₂ with an oxide layer of 75% Li and 25% Pr", "family": "dipole layers between amorphous silica and largely crystalline hafnia", "design": {"dopant": "Pr", "codopant": "Li", "share": 75}, "added_cations_1e14_per_cm2": {"Li": 5.44, "Pr": 1.81}, "method": "Learned potentials made this structure. NEP89 quenched the two films, and PET-MAD relaxed them, and then, with every mass set to 25 u, melted the middle of the stack at 5000 K, held it at 3200 K for 4.5 ps, cooled it to 1400 K in 9 ps and then to 100 K, and relaxed it. r²SCAN in our DFT code at 500 eV (PAW, Γ point, dipole correction) then relaxed it for up to 12 steps, towards 0.12 eV/Å. Atoms tagged 0 stayed where the potentials put them, and those tagged 2 moved as one body. The undoped stacks' and crystalline oxides' values were calculated beforehand in our DFT code, with the same PAW files. A threshold shift is the vacuum step of a blank, which is the same stack with a layer of HfO₂, less this stack's. The learned potential is poor for open 4f shells, so it melted La in place of Pr, and only the DFT relaxation tells the two apart. There Pr is trivalent, with its 4f electrons held in the core, so their levels are left out of the gap.", "check_against_measurements": "This method missed its check: for six elements, differences between mean shifts were 0.32 V off, where 0.25 was allowed and predicting no change gives 0.44. That supports a large change's direction, and not its size. The other quantities are unchecked. No measured shift was compared for Li. No measured shift was compared for Pr.", "limits": "There is no silicon channel, gate metal or fixed charge, and the layer was put at the interface by hand. The potentials have no explicit long-range electrostatics. PET-MAD's energies favour large dipoles more than r²SCAN's do, so it probably exaggerates differences between layers. The slab's free faces can set its gap. The melt's height is fixed by an assumed volume for each oxide, which the added thickness mostly repeats.", "note": "This is one small glass. Its step scatters from glass to glass by 0.6 to 1.2 V, depending on the layer, so only the mean of many is a prediction. A state's shares are as our DFT code divides it among the atoms, and another division would give other shares.", "caution": "Some of these results are doubtful; see the notes after them.", "zero_of_the_shifts": "The blank only adds HfO₂ to HfO₂, which should shift nothing, yet its vacuum step lies 0.26 ± 0.05 V from that of the stack with no layer, for an unknown cause. So the zero of these shifts is unsure by about that much, and those from the blank were mostly more negative than the measured ones.", "threshold_shift_of_all_cells_V": {"mean": -0.906, "standard_error": 0.068, "cells": 128, "mean_from_the_stack_with_no_layer": -0.641}, "r2SCAN": {"vacuum_step_hafnia_less_silica_eV": 0.895, "slab_gap_eV": 2.761, "highest_filled_state_shares": {"O": 0.93, "Si": 0.0, "Hf": 0.04, "Li": 0.02, "Pr": 0.0}, "lowest_empty_state_shares": {"O": 0.64, "Si": 0.31, "Hf": 0.0, "Li": 0.04, "Pr": 0.0}, "threshold_shift_V": -2.487, "largest_force_left_eV_per_angstrom": 0.072, "dopants": {"Li": {"effective_coordination_number": 2.84, "oxygen_bond_angstrom": 1.95, "share_of_its_oxygens_on_Si": 0.61, "share_of_its_oxygens_on_Hf": 0.5}, "Pr": {"effective_coordination_number": 4.5, "oxygen_bond_angstrom": 2.338, "share_of_its_oxygens_on_Si": 0.4, "share_of_its_oxygens_on_Hf": 0.7}}, "Si_O_Si_bridges": 41, "oxygens_on_one_Si": 14, "O_O_bonds": 0}, "structure_from_the_learned_potentials": {"cell_angstrom": [10.5, 10.5, 28.0], "elements": "O O O Si O Si O Si O O O Si Si O Si O Si O O Si O O O Si Si O O O Si Si O Si O Si O Si O Si O Si O O Si O Si O O O O Si O O O O O O O O O O Si O Si O Si O O O O O Si O O O O O Hf O Hf Hf Hf Hf O O O O Hf O O Hf O O Hf O O Hf O O Hf O O O Hf O O O O Hf O Hf Hf O O O Hf O Hf O Hf O Hf O O Hf O O O O O O O O O O Hf Hf O Hf O Hf O O Hf O O O Li O O Li O Pr Li Pr Li Li Li O", "tags": "00010110010111000001011011011100011010101001101101001010110000110101000111112111221121212222221222112111212122122211121211122221211211212212211211111111111111", "positions_angstrom": [[5.747, 2.725, 7.671], [1.735, 3.892, 5.702], [0.318, 4.396, 7.849], [6.436, 2.842, 9.151], [6.294, 5.914, 7.531], [5.077, 3.643, 11.71], [0.066, 4.23, 10.293], [0.259, 4.372, 6.222], [9.318, 0.576, 5.441], [7.498, 2.894, 16.963], [5.131, 6.697, 5.435], [10.41, 2.728, 11.054], [0.594, 5.256, 9.195], [9.368, 2.971, 12.252], [8.843, 1.992, 6.101], [10.344, 5.91, 5.818], [7.461, 5.685, 8.633], [9.013, 8.357, 6.081], [1.593, 8.544, 7.805], [6.472, 9.01, 11.215], [6.5, 4.325, 5.48], [5.491, 8.807, 9.912], [8.831, 9.609, 15.173], [5.953, 2.95, 6.082], [1.744, 7.495, 9.074], [6.287, 7.601, 12.104], [3.918, 0.04, 8.668], [1.112, 4.746, 12.873], [2.1, 3.464, 12.754], [4.174, 8.946, 9.056], [9.634, 3.344, 5.611], [9.035, 6.769, 6.283], [1.346, 0.962, 8.473], [0.732, 6.654, 15.609], [4.281, 0.612, 13.968], [6.416, 5.857, 5.902], [0.212, 6.924, 9.489], [2.049, 9.017, 6.322], [7.015, 1.566, 9.778], [10.226, 0.905, 8.504], [7.344, 6.437, 10.056], [4.352, 7.884, 7.774], [3.193, 3.701, 6.43], [2.184, 5.837, 9.086], [6.986, 6.186, 11.68], [0.735, 9.336, 5.465], [2.881, 8.289, 9.909], [5.902, 5.02, 11.955], [9.304, 1.963, 7.67], [5.608, 0.872, 13.168], [8.743, 6.346, 7.855], [9.842, 10.011, 7.777], [7.181, 0.219, 16.731], [4.4, 3.028, 5.517], [7.985, 9.226, 10.794], [3.531, 5.275, 6.912], [5.14, 3.479, 10.057], [3.524, 3.952, 12.045], [7.236, 1.981, 5.766], [2.794, 10.474, 6.43], [9.833, 9.723, 6.177], [7.792, 6.409, 5.327], [7.3, 10.112, 15.19], [9.956, 1.433, 10.067], [3.943, 6.858, 6.538], [1.416, 2.456, 11.602], [7.516, 4.09, 8.95], [8.356, 5.857, 12.406], [2.828, 7.73, 5.724], [3.059, 2.506, 7.553], [2.815, 0.906, 7.782], [5.843, 10.239, 12.038], [2.252, 0.407, 18.929], [5.792, 0.266, 18.821], [7.014, 0.825, 14.091], [2.143, 6.952, 14.951], [0.528, 5.671, 22.242], [2.263, 2.768, 14.161], [9.288, 3.973, 17.127], [0.523, 1.334, 18.534], [2.279, 8.336, 21.138], [7.527, 5.672, 22.242], [0.593, 2.757, 17.046], [9.939, 6.448, 14.657], [7.529, 6.924, 20.659], [9.16, 0.31, 18.533], [9.278, 8.335, 21.14], [7.763, 5.421, 16.862], [7.526, 4.2, 20.855], [5.775, 3.084, 21.144], [0.527, 9.45, 20.855], [9.276, 4.524, 22.67], [7.529, 0.419, 22.248], [7.526, 1.673, 20.667], [5.777, 5.163, 15.162], [0.528, 0.418, 22.249], [5.782, 9.772, 22.67], [2.278, 4.522, 22.672], [2.299, 3.984, 17.405], [2.294, 2.872, 19.056], [7.53, 9.453, 20.851], [5.753, 8.056, 19.042], [7.683, 6.683, 18.547], [5.681, 2.38, 12.492], [5.772, 1.716, 22.621], [2.235, 5.48, 18.814], [2.276, 6.964, 22.61], [0.613, 6.711, 18.604], [5.777, 6.967, 22.612], [4.026, 5.672, 22.24], [5.956, 4.348, 16.969], [4.024, 4.198, 20.852], [9.276, 9.77, 22.673], [9.279, 1.714, 22.621], [9.717, 4.805, 13.455], [0.29, 7.758, 16.777], [5.68, 9.266, 17.373], [2.275, 1.712, 22.623], [9.425, 9.353, 17.152], [5.775, 4.526, 22.666], [3.999, 1.347, 18.562], [7.636, 8.091, 17.142], [9.458, 5.494, 18.621], [2.275, 3.081, 21.147], [0.527, 6.923, 20.657], [4.028, 6.924, 20.657], [2.28, 9.77, 22.668], [4.339, 7.745, 16.92], [9.28, 6.965, 22.614], [0.653, 10.436, 16.932], [5.896, 5.596, 18.57], [0.527, 1.672, 20.665], [2.297, 7.975, 18.98], [6.107, 9.004, 15.182], [9.276, 3.084, 21.146], [4.023, 6.619, 18.551], [4.024, 1.673, 20.665], [5.78, 8.336, 21.138], [9.424, 8.086, 18.986], [4.03, 0.419, 22.248], [4.032, 9.452, 20.854], [9.219, 2.817, 18.922], [7.405, 1.535, 18.496], [0.528, 4.198, 20.855], [5.712, 2.83, 18.882], [9.224, 3.729, 14.996], [2.322, 9.434, 17.833], [0.76, 5.328, 16.645], [3.631, 2.488, 16.858], [8.059, 6.866, 15.556], [3.984, 10.359, 17.045], [2.573, 0.913, 15.405], [3.652, 4.476, 9.34], [4.454, 6.861, 14.841], [8.167, 0.594, 10.664], [8.39, 2.278, 14.009], [8.933, 7.87, 10.028], [3.941, 5.138, 17.002]]}, "structure_after_r2SCAN": {"cell_angstrom": [10.5, 10.5, 28.0], "elements": "O O O Si O Si O Si O O O Si Si O Si O Si O O Si O O O Si Si O O O Si Si O Si O Si O Si O Si O Si O O Si O Si O O O O Si O O O O O O O O O O Si O Si O Si O O O O O Si O O O O O Hf O Hf Hf Hf Hf O O O O Hf O O Hf O O Hf O O Hf O O Hf O O O Hf O O O O Hf O Hf Hf O O O Hf O Hf O Hf O Hf O O Hf O O O O O O O O O O Hf Hf O Hf O Hf O O Hf O O O Li O O Li O Pr Li Pr Li Li Li O", "tags": "00010110010111000001011011011100011010101001101101001010110000110101000111112111221121212222221222112111212122122211121211122221211211212212211211111111111111", "positions_angstrom": [[5.747, 2.725, 7.671], [1.735, 3.892, 5.702], [0.318, 4.396, 7.849], [6.476, 2.821, 9.128], [6.294, 5.914, 7.531], [5.167, 3.719, 11.64], [-0.02, 4.281, 10.249], [0.259, 4.372, 6.222], [9.318, 0.576, 5.441], [7.964, 3.201, 16.772], [5.131, 6.697, 5.435], [10.433, 2.775, 11.014], [0.573, 5.288, 9.182], [9.468, 3.039, 12.253], [8.843, 1.992, 6.101], [10.344, 5.91, 5.818], [7.461, 5.685, 8.633], [9.013, 8.357, 6.081], [1.593, 8.544, 7.805], [6.543, 9.067, 11.147], [6.5, 4.325, 5.48], [5.503, 8.822, 9.899], [9.258, 9.929, 14.924], [5.953, 2.95, 6.082], [1.759, 7.498, 9.079], [6.336, 7.686, 12.089], [3.918, 0.04, 8.668], [1.249, 4.904, 12.602], [2.208, 3.609, 12.535], [4.182, 8.95, 9.054], [9.634, 3.344, 5.611], [9.035, 6.769, 6.283], [1.346, 0.962, 8.473], [1.125, 6.903, 15.36], [4.507, 0.581, 13.903], [6.416, 5.857, 5.902], [0.217, 6.956, 9.476], [2.049, 9.017, 6.322], [7.088, 1.532, 9.692], [10.226, 0.905, 8.504], [7.34, 6.477, 10.024], [4.352, 7.884, 7.774], [3.193, 3.701, 6.43], [2.174, 5.838, 9.089], [7.046, 6.268, 11.665], [0.735, 9.336, 5.465], [2.89, 8.3, 9.907], [5.977, 5.09, 11.909], [9.304, 1.963, 7.67], [5.795, 0.955, 13.097], [8.743, 6.346, 7.855], [9.842, 10.011, 7.777], [7.593, 0.511, 16.488], [4.4, 3.028, 5.517], [8.048, 9.232, 10.686], [3.531, 5.275, 6.912], [5.227, 3.48, 10.015], [3.583, 4.096, 11.727], [7.236, 1.981, 5.766], [2.794, 10.474, 6.43], [9.833, 9.723, 6.177], [7.792, 6.409, 5.327], [7.703, 10.336, 14.985], [9.977, 1.451, 10.062], [3.943, 6.858, 6.538], [1.493, 2.564, 11.434], [7.516, 4.09, 8.95], [8.458, 6.002, 12.319], [2.828, 7.73, 5.724], [3.059, 2.506, 7.553], [2.815, 0.906, 7.782], [6.014, 10.374, 11.905], [2.719, 0.775, 18.7], [6.274, 0.602, 18.637], [7.278, 1.006, 13.876], [2.521, 7.158, 14.65], [1.016, 6.026, 22.036], [2.529, 2.97, 13.922], [9.771, 4.288, 16.98], [0.972, 1.647, 18.354], [2.767, 8.69, 20.931], [8.014, 6.026, 22.036], [1.101, 3.039, 16.854], [10.303, 6.681, 14.427], [8.016, 7.279, 20.452], [9.606, 0.638, 18.277], [9.765, 8.69, 20.934], [8.265, 5.724, 16.693], [8.013, 4.555, 20.648], [6.262, 3.439, 20.938], [1.014, 9.805, 20.648], [9.763, 4.878, 22.463], [8.016, 0.774, 22.042], [8.013, 2.028, 20.46], [6.32, 5.53, 14.963], [1.015, 0.773, 22.042], [6.269, 10.127, 22.463], [2.765, 4.876, 22.466], [2.773, 4.329, 17.202], [2.82, 3.241, 18.852], [8.018, 9.807, 20.645], [6.229, 8.39, 18.836], [8.168, 7.008, 18.353], [5.703, 2.482, 12.472], [6.26, 2.071, 22.414], [2.698, 5.831, 18.58], [2.763, 7.319, 22.404], [1.09, 7.073, 18.403], [6.265, 7.322, 22.406], [4.514, 6.026, 22.034], [6.44, 4.683, 16.762], [4.511, 4.553, 20.646], [9.763, 10.125, 22.466], [9.766, 2.069, 22.414], [9.918, 5.025, 13.336], [0.719, 8.035, 16.508], [6.119, 9.598, 17.206], [2.762, 2.066, 22.417], [9.884, 9.657, 16.926], [6.262, 4.881, 22.46], [4.485, 1.718, 18.369], [8.106, 8.403, 16.936], [9.955, 5.832, 18.448], [2.763, 3.436, 20.941], [1.014, 7.278, 20.451], [4.515, 7.279, 20.451], [2.767, 10.124, 22.461], [4.736, 8.115, 16.76], [9.767, 7.32, 22.408], [1.122, 10.721, 16.722], [6.372, 5.941, 18.349], [1.014, 2.026, 20.459], [2.763, 8.323, 18.777], [6.553, 9.19, 14.983], [9.763, 3.438, 20.94], [4.491, 6.944, 18.363], [4.512, 2.027, 20.459], [6.268, 8.69, 20.932], [9.919, 8.444, 18.756], [4.517, 0.774, 22.041], [4.519, 9.806, 20.648], [9.713, 3.138, 18.726], [7.863, 1.854, 18.302], [1.015, 4.553, 20.649], [6.177, 3.175, 18.668], [9.65, 3.935, 14.874], [2.845, 9.771, 17.664], [1.184, 5.595, 16.404], [4.105, 2.847, 16.633], [8.381, 7.151, 15.369], [4.458, 10.718, 16.884], [2.906, 1.252, 15.372], [3.52, 4.422, 9.743], [4.859, 7.206, 14.715], [8.184, 0.634, 10.748], [8.742, 2.446, 14.008], [8.989, 7.84, 10.053], [4.418, 5.491, 16.771]]}, "notes_on_the_results": {"known_limit": "Where our DFT code holds a lanthanide's 4f shell in the core, it uses pslibrary's PAW files with an added f projector. That projector was set by agreement with VASP, so a repeat in VASP isn't wholly independent. "}, "run_times": ["melt and quench of 2 cells with the learned potential PET-MAD, 64 runs (158 atoms): 2,025 to 6,160 s each on 4 vCPUs (AMD EPYC, Intel Xeon).", "r²SCAN relaxation in our DFT code, 128 runs (158 atoms): 114 to 981 s each on 16 vCPUs (AMD EPYC, Intel Xeon).", "HSE06 single point in our DFT code, 4 runs (158 atoms): 711 to 928 s each on 16 vCPUs (Intel Xeon)."]}